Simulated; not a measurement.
{"formula": "C4H6ClN3O5", "space_group": "Pca2_1", "property": "orbital make-up of the electronic states", "method": {"name": "r²SCAN+rVV10, with Löwdin's projections of the states", "program": "our DFT code", "known_error": "In our tests on 61 crystals, our DFT code and VASP agreed within 0.05 eV on a centre and 1 point on a share nine times in ten, but another choice of orbitals often changes a share by 10 to 60% of itself, and typically moves a centre by 0.1 eV, or by 0.3 for an early metal's d and 0.7 for a metal's p."}, "notes": ["Our DFT code projects the states on free atoms' orbitals, made orthogonal by Löwdin's method, and our own script averages over energy, so counts and shares are approximate.", "A shell's centre is the mean energy of the middle 80% of its filled states, over all its element's atoms, and its marks are the means around their 10% and 90% points. Its count includes its share of the bonds, so a formally empty shell has one too.", "Energies are from the valence-band top, and states are counted down to −12 eV. A shell may have gaps between its marks, so its centre is a mean and needn't be a level. Weight in a distant band can pull a mark far out, and the centre too.", "The shares of the highest filled and the lowest empty state are means over any states that are degenerate with them. Those within 0.3 eV can differ, since a flatter band nearby can outweigh that state.", "The rest of the states lies in shells that aren't named, such as most elements' outer s, or in no orbital, as between the atoms.", "The remaining notes are on the crystal's structure and ground state.", "In a crystal of molecules, the gap in r²SCAN+rVV10 was typically 35 to 45% narrower than by G₀W₀ in our tests."], "caution": "Some of these results are doubtful; see the notes after them.", "values": {"filled_shells": {"C 2p": {"electrons_per_atom": 2.4, "centre_eV": -5.63, "lower_mark_eV": -10.2, "upper_mark_eV": -1.4}, "H 1s": {"electrons_per_atom": 0.5, "centre_eV": -7.09, "lower_mark_eV": -10.9, "upper_mark_eV": -4.2}, "O 2p": {"electrons_per_atom": 4.7, "centre_eV": -3.04, "lower_mark_eV": -7.6, "upper_mark_eV": -0.7}, "N 2p": {"electrons_per_atom": 3.9, "centre_eV": -6.03, "lower_mark_eV": -11.1, "upper_mark_eV": -0.9}, "Cl 3p": {"electrons_per_atom": 1.4, "centre_eV": -7.58, "lower_mark_eV": -8.0, "upper_mark_eV": -5.8}}, "shares_within_0.3_eV_of_the_valence_band_top_percent": {"C 2p": 45, "N 2p": 39, "O 2p": 15, "the rest": 1}, "shares_within_0.3_eV_of_the_conduction_band_bottom_percent": {"C 2p": 65, "N 2p": 29, "O 2p": 1, "the rest": 5}, "shares_of_the_highest_filled_state_percent": {"N 2p": 43, "C 2p": 41, "O 2p": 15, "the rest": 1}, "shares_of_the_lowest_empty_state_percent": {"C 2p": 66, "N 2p": 29, "O 2p": 1, "the rest": 5}}, "structure": {"cell": {"a": 17.145, "b": 4.91, "c": 8.747}, "sites": [["C", "4a", 0.1338, 0.0702, 0], ["C", "4a", 0.2014, 0.1802, 0.0519], ["C", "4a", 0.2001, 0.7665, 0.8311], ["C", "4a", 0.2275, 0.0783, 0.4929], ["H", "4a", 0.0771, 0.1353, 0.0405], ["H", "4a", 0.0813, 0.797, 0.8537], ["H", "4a", 0.1086, 0.086, 0.4943], ["H", "4a", 0.155, 0.3258, 0.6109], ["H", "4a", 0.1819, 0.7982, 0.3378], ["H", "4a", 0.2017, 0.3411, 0.1355], ["O", "4a", 0.022, 0.3023, 0.3254], ["O", "4a", 0.0305, 0.2776, 0.7422], ["O", "4a", 0.0487, 0.7075, 0.4645], ["O", "4a", 0.1053, 0.6385, 0.2214], ["O", "4a", 0.2012, 0.5909, 0.732], ["N", "4a", 0.1335, 0.8702, 0.8934], ["N", "4a", 0.1586, 0.1692, 0.535], ["N", "4a", 0.2316, 0.8757, 0.3872], ["Cl", "4a", 0.0354, 0.5943, 0.3135]], "relaxed_in": "r²SCAN+rVV10", "starting_structure": "a measured one from the Crystallography Open Database"}, "ground_state": {"method": "r²SCAN+rVV10", "program": "our DFT code", "energy_above_hull_meV_per_atom": 527, "magnetic_order": "none"}, "notes_on_the_results": {"notes": ["What a shell has below the lowest energy that is counted, as in the 2s bands of N, O and F, is left out, so its count can be short. That limit may run through a band here, so the marks and centres of C 2p, H 1s and N 2p may depend on it."]}, "run_times": {"this_property": ["Our DFT code, r²SCAN+rVV10 single point with density of states (76 atoms, 45 k-points, 308-point k-mesh for the density of states): 7.8 min on 16 vCPUs (Intel Xeon)."]}}